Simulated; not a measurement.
{"formula": "Y4Zr3O12", "space_group": "P-1", "property": "a calculation that gave no result", "of": {"calculation": "a search for hops in a learned potential", "settings": {"ion": "O", "by": "interstitial"}}, "method": {"name": "a search for hops in a learned potential, for the crystal as relaxed in r²SCAN", "program": "UPET 0.3.1, and the DFT code"}, "notes": ["The remaining notes are on the crystal's structure and ground state.", "The gap in r²SCAN is typically 20 to 30% too narrow, by our tests."], "structure": {"cell": {"a": 6.318, "b": 6.37, "c": 6.552, "alpha": 99.88, "beta": 98.48, "gamma": 99.61}, "sites": [["Y", "2i", 0.3027, 0.1345, 0.6097], ["Y", "2i", 0.3871, 0.6996, 0.8659], ["Zr", "1a", 0, 0, 0], ["Zr", "2i", 0.1518, 0.6025, 0.3301], ["O", "2i", 0.0224, 0.6788, 0.8823], ["O", "2i", 0.0787, 0.9126, 0.3046], ["O", "2i", 0.1716, 0.4303, 0.5746], ["O", "2i", 0.3138, 0.0662, 0.9406], ["O", "2i", 0.4114, 0.8115, 0.5657], ["O", "2i", 0.4137, 0.5837, 0.1795]], "relaxed_in": "r²SCAN", "starting_structure": "a calculated one from the Materials Project"}, "ground_state": {"method": "r²SCAN", "program": "dft", "energy_above_hull_meV_per_atom": 0, "magnetic_order": "none"}, "notes_on_the_results": {"notes": ["No barrier is given for interstitial O, since the search in the learned potential failed to reach the saddle of a hop that may decide the barrier, and a second search, in PET-OMat, gave no sound path either. So DFT had no sound path to calculate. The search ran in the learned potential PET-MAD, in a supercell of 76 atoms that repeats every 9.1 Å, with the crystal's lattice held. The interstitial and its saddles were then relaxed again in a cell of 304 atoms (16.0 Å), whose energies are given. The potential has no notion of charge. The interstitial can rest in several forms. Form A is at (0.25, 0.26, 0.27), with 2 Zr at 2.08 to 2.12 Å, 2 Y at 2.32 to 2.39 Å and 6 O at 2.50 to 2.63 Å. Form B, which is 1.66 eV higher, is at (0.96, 0.43, 0.05), with 2 Zr at 2.21 to 2.44 Å and 1 O at 1.48 Å. Form C, which is 2.04 eV higher, is at (0.21, 0.01, 0.26), with 1 Zr at 2.14 Å and 1 O at 1.46 Å. Form D, which is 2.19 eV higher, is at (0.16, 0.34, 0.42), with 1 Zr at 2.18 Å and 1 O at 1.45 Å. Form E, which is 2.26 eV higher, is at (0.07, 0.07, 0.33), with 1 Zr at 2.20 Å and 1 O at 1.45 Å. Form F, which is 2.26 eV higher, is at (0.32, 0.05, 0.12), with 1 Zr at 2.09 Å and 1 O at 1.44 Å. Form G, which is 2.23 eV higher, is at (0.39, 0.44, 0.28), with 1 Zr at 2.09 Å and 1 O at 1.45 Å. Form H is 2.26 eV higher. Energies are counted from the interstitial's lowest form. The interstitial's lowest hops are one from form B to form E, in which 2 atoms move together, by 2.84 and 1.00 Å, with its saddle at 0.89 eV in the smaller cell; one from form B to form C, in which 2 atoms move together, by 2.85 and 0.93 Å, at 2.04 eV in the smaller cell; one from form B to form D, in which 2 atoms move together, by 2.80 and 1.07 Å, at 2.19 eV; one from form A to form G, of 1.34 Å, at 2.23 eV in the smaller cell; one from form A to form F, of 1.67 Å, at 2.26 eV in the smaller cell. A saddle that is given only for the smaller cell couldn't be followed into the larger. Of 40 candidate hops, 10 were followed to a saddle. As the potential relaxes them, without DFT, the hops that it followed to a saddle cross the crystal along b at 2.84 eV, which is at best an upper limit. That figure doesn't count as a value. Halfway along, and roughly relaxed by the potential in the smaller cell, one hop whose saddle wasn't reached lies at 0.53 eV (though its saddle is probably over 0.89). The search broke down there, so that is no result. Its band had its highest image at 1.45 eV when given up, which is no result either. The search was then repeated with PET-OMat as the potential. As the potential relaxes them, without DFT, the hops that it followed to a saddle cross the crystal along c at 1.35 eV, which is at best an upper limit. That figure doesn't count as a value. Halfway along, and roughly relaxed by the potential in the smaller cell, one hop whose saddle wasn't reached lies at 0.67 eV. The search broke down there, so that is no result. Its band had its highest image at 1.12 eV when given up, which is no result either. Every barrier, place, length and energy here, but the perfect crystal's, comes from structures that the learned potential relaxed and DFT didn't. Fixed settings of the search for hops, unless a run says otherwise: BFGS relaxes the defect's forms to 0.015 eV/Å or for 150 steps, whichever comes first. Each hop is first relaxed halfway along, in up to 5 of the roomiest ways past the atoms in between. Only hops that may bear on a barrier, and a few more, get a band, by one of those ways. Another way gets one only if its middle lies below that band's top, so a lower way can be missed. A band starts with 5 to 9 images between its ends, and has springs of 1 eV/Å² and the improved tangent. FIRE moves it to 0.3 eV/Å or for 25 steps, and then, with its top image climbing and looser limits for the others, to 0.04 eV/Å or for 80 steps. A band that passes a resting place is split there. A top image that hasn't settled is then moved on its own, by BFGS. A hop is given up if its ends relax to other places, if over 0.12 eV/Å is left on its top image, or if an atom jumps over 2.2 Å between images. In a larger cell BFGS relaxes each form and saddle to 0.01 eV/Å or for 110 steps, with a saddle kept from moving along its unstable mode, or along its band if none is found. It counts as lost there if its fastest atom's distance to one of its 4 nearest neighbours changes by over 0.3 Å. Any band still running 120 minutes into the search is stopped, and so is any relaxation at 180 minutes. Fixed settings of the denser bands in PET-MAD: up to 12 hops that still have no saddle, and may decide the easiest path or the barrier that was asked for, get such bands from two starts, and keep the lower. Those have 7 to 35 images between their ends, whatever number the run has set, and springs of 5 eV/Å². FIRE moves them whole for up to 250 steps, and only then do their top images climb, by BFGS. They are given up 220 minutes into the search, and in this potential the search's other two limits on time are 180 minutes longer than usual. Within one search, any second potential only recalculates the energies, with no atom moved, and its figures aren't given here."]}, "run_times": {"this_calculation": ["The learned potential PET-MAD, relaxations and nudged elastic bands for an interstitial's hops, then single points of the smaller cell in PET-OMat (77 atoms, at least 10 paths, minima and saddles relaxed again with 305 atoms): 3.9 h on 16 vCPUs (AMD EPYC).", "The learned potential PET-OMat, relaxations and nudged elastic bands for an interstitial's hops, then single points of the smaller cell in PET-MAD (77 atoms, at least 14 paths, minima and saddles relaxed again with 305 atoms): 4.4 h on 16 vCPUs (AMD EPYC).", "Together these used 134 vCPU-hours."]}}